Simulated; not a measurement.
{"formula": "CsBiSeS", "space_group": "R3m", "property": "spin–orbit splittings at the band edges", "method": {"name": "r²SCAN with spin–orbit coupling", "program": "dft", "known_error": "In our tests on 11 semiconductors with no atom heavier than tellurium, r²SCAN's split-off energies were typically 5% under the measured ones (in Carrier and Wei, arXiv:cond-mat/0403409), while its gaps are usually too narrow, and its spin splittings have had only one test against measurement (Sakano et al., arXiv:1205.3005)."}, "notes": ["The bands, and so the gap, were made self-consistent with spin–orbit coupling, with no atom moved.", "Coordinates of k are in the reciprocal axes of the conventional cell.", "The remaining notes are on the crystal's structure and ground state.", "Without spin–orbit coupling, the gap in r²SCAN+rVV10 of a compound of Pb, Bi or Po can be far wider than the real one, as it is in PbTe and Bi₂Te₃.", "With spin–orbit coupling a gap in r²SCAN+rVV10 is usually too narrow, so it needn't be nearer the real one than the gap without."], "values": {"r²SCAN_gap_without_the_coupling_eV": 1.51, "r²SCAN_gap_with_the_coupling_eV": 1.0, "valence_top_at": "near k = (0.27, 0.36, 1)", "conduction_bottom_at": "zone-boundary point k = (0, 0, 1.5)", "valence_spin_splitting_meV": 73, "conduction_spin_splitting_meV": 0, "conduction_spin_splitting_coefficient_α_eV_Å": 0.12}, "structure": {"cell": {"a": 4.21, "c": 24.851}, "sites": [["Cs", "3a", 0, 0, 0], ["Bi", "3a", 0, 0, 0.1622], ["Se", "3a", 0, 0, 0.5625], ["S", "3a", 0, 0, 0.7671]], "relaxed_in": "r²SCAN+rVV10", "starting_structure": "a calculated one from the Alexandria database"}, "ground_state": {"method": "r²SCAN+rVV10", "program": "dft", "energy_above_hull_meV_per_atom": 15, "magnetic_order": "none"}, "notes_on_the_results": {"notes": ["Without the coupling, neither edge is a threefold level that lies clear of the other bands, so no split-off energy is given.", "Spins at the valence edge: the band's two branches lie 73 meV apart. The edge is a valley away from the k-points at which time reversal makes them meet, so it has no linear coefficient. Of such points the band comes nearest to the edge at the zone-boundary point k = (0, 0, 1.5), 313 meV lower, near which its branches part by 2αk, with α of 0.45 eV Å across [0 0 1] and next to nothing along it.", "Spins at the conduction edge: the band's two branches lie within 1 meV of each other. Near the zone-boundary point k = (0, 0, 1.5) they part by 2αk, with a linear coefficient α of 0.12 eV Å across [0 0 1] and next to nothing along it. The spins circle round the point at right angles to k, in Rashba's pattern. Their component along any one axis makes up at most 50% of their squared length, with each direction of k weighted by its splitting squared. Rashba's pattern makes up 100% of the spins' squared length, with the same weights."]}, "run_times": {"this_property": ["r²SCAN single point, 2 runs (4 atoms): 7 s (100 k-points) and 12 s (392 k-points) on 4 vCPUs (Intel Xeon).", "r²SCAN single point with band energies, 2 runs (4 atoms, 100 k-points): 8 s (bands at 33 k-points) and 10 s (bands at 51 k-points) on 4 vCPUs (Intel Xeon).", "r²SCAN+SOC single point with band energies (4 atoms, 100 k-points, with a search for the band edges over many further k-points): 9 s on 16 vCPUs (Intel Xeon).", "Together these used 4.9 vCPU-minutes."]}}